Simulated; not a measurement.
{"formula": "HfCrGe", "space_group": "Pnma", "property": "Bader charges", "method": {"name": "r²SCAN, with Bader's analysis of the density", "program": "our DFT code", "known_error": "In our tests on over 100 crystals, our DFT code's and VASP's mean charges of an element differed by 0.01 e in the median, and by about 0.3 e at most, in perchlorates, where our DFT code's match a calculation with all the electrons."}, "notes": ["A Bader charge is not an oxidation state: in a salt it's usually smaller, and in an alloy it also counts how the atoms share the space.", "Our own script averages the atoms' charges, and gives any maximum of the density on a bond between two like atoms of a non-metal or metalloid to those atoms.", "Electrons between the atoms, as in an electride, count as an atom's unless the density has a maximum there.", "The values leave out spin–orbit coupling.", "The remaining notes are on the crystal's structure and ground state.", "r²SCAN puts the magnetic metals Cr, Fe and Co too low in energy beside many of their compounds, so one that has been made can seem unstable, most of all where that element is among its competing phases.", "r²SCAN can give a metal moments that are too large, or that the real one lacks, and can choose the wrong order.", "r²SCAN's large moments on Cr made several metals' volumes over 5% too large in our tests."], "caution": "The crystal's structure or ground state is in some doubt; see the notes after the results.", "structure": {"cell": {"a": 6.71, "b": 3.737, "c": 7.973}, "sites": [["Hf", "4c", 0.036, 0.25, 0.1695], ["Cr", "4c", 0.1304, 0.25, 0.5581], ["Ge", "4c", 0.2587, 0.25, 0.8621]], "relaxed_in": "r²SCAN", "starting_structure": "a calculated one from the Alexandria database"}, "values": {"mean_charges_e": {"Hf": 1.39, "Cr": 0.31, "Ge": -1.69}, "mean_basin_volumes_Å3": {"Hf": 15.1, "Cr": 13.6, "Ge": 21.3}}, "ground_state": {"method": "r²SCAN", "program": "our DFT code", "energy_above_hull_meV_per_atom": 12, "magnetic_order": "antiferromagnetic"}, "notes_on_the_results": {"notes": ["The remaining notes are on the crystal's structure and ground state.", "The crystal lies 12 meV per atom above another structure of this formula, one from our own calculations in space group I4/mmm."]}, "run_times": {"this_property": ["Our DFT code, r²SCAN single point with Bader charges (12 atoms, 440 k-points, spin-polarised): 47 s on 16 vCPUs (AMD EPYC)."]}}